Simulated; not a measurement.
{"formula": "Sn6As2TeSe3", "space_group": "C2/m", "property": "relaxed structure and formation energy", "method": {"name": "r²SCAN+rVV10", "program": "dft"}, "notes": ["A learned potential took the relaxation's first steps, and DFT finished it. No distortion of lower symmetry was looked for, except any that an order of spins or orbitals brings, so the crystal may be unstable against one.", "The values with spin–orbit coupling rest on a further run, with no atom moved. All the others leave it out.", "The hull is built from a list of measured and predicted phases of these elements, in the same method. Most of those were relaxed by a learned potential and then loosely by DFT, which in a few left the potential's cell as it was.", "The states at the Fermi level are averaged over about 0.1 eV.", "A label such as Sn1 counts that element's sites, in the structure's order.", "Our list of phases has no other structure of this formula, so none was compared."], "values": {"formation_energy_eV_per_atom": -0.251, "energy_above_hull_meV_per_atom": 67, "cohesive_energy_eV_per_atom": 3.38, "band_gap_eV": 0.0, "states_at_fermi_level_per_eV_per_atom": 0.4, "unenhanced_sommerfeld_coefficient_mJ_per_K2_per_mol_of_atoms": 0.94, "density_g_per_cm3": 6.45, "volume_Å3_per_atom": 26.3, "magnetic_order": "none", "formation_energy_with_spin_orbit_eV_per_atom": -0.243, "band_gap_with_spin_orbit_eV": 0.0, "states_at_fermi_level_with_spin_orbit_per_eV_per_atom": 0.41, "dimensions_of_bonding": 3, "is_polar": false, "nearest_neighbours_Å": {"Sn–As": 2.87, "Sn–Se": 2.87, "Sn–Te": 3.05}, "neighbours": {"Sn1": "3 Se (1 at 2.87 and 2 at 3.02 Å), 2 As at 2.92 Å and 1 Te at 3.12 Å [SnSe₃As₂Te octahedron, angles 86 to 94°]", "Sn2": "3 As (1 at 2.87 and 2 at 2.89 Å) and 3 Se (2 at 3.06 and 1 at 3.12 Å) [SnAs₃Se₃ octahedron, angles 86 to 94°]", "Sn3": "3 Se (2 at 2.89 and 1 at 3.07 Å), 1 As at 2.90 Å and 2 Te at 3.05 Å [SnSe₃AsTe₂ octahedron, angles 86 to 93°]", "As": "6 Sn at 2.87 to 2.92 Å", "Te": "6 Sn (4 at 3.05 and 2 at 3.12 Å)", "Se1": "6 Sn (4 at 2.89 and 2 at 3.12 Å)", "Se2": "6 Sn at 2.87 to 3.07 Å"}, "shortest_distances_of_other_pairs_Å": {"Sn–Sn": 3.93}, "lowest_mixture_of_other_formulas": [{"formula": "SnSe", "space_group": "Pnma", "share_of_atoms": 0.5, "formation_energy_eV_per_atom": -0.478, "structure_is_from": "the Materials Project"}, {"formula": "SnAs", "space_group": "I4mm", "share_of_atoms": 0.333, "formation_energy_eV_per_atom": -0.094, "structure_is_by_analogy": true}, {"formula": "SnTe", "space_group": "Fm-3m", "share_of_atoms": 0.167, "formation_energy_eV_per_atom": -0.283, "structure_is_from": "the Materials Project"}], "energy_above_that_mixture_meV_per_atom": 67}, "structure": {"cell": {"a": 18.421, "b": 4.167, "c": 8.449, "beta": 103.26}, "sites": [["Sn", "4i", 0.1738, 0, 0.0972], ["Sn", "4i", 0.1737, 0, 0.5746], ["Sn", "4i", 0.4948, 0, 0.7337], ["As", "4i", 0.3334, 0, 0.6654], ["Te", "2a", 0, 0, 0], ["Se", "2c", 0, 0, 0.5], ["Se", "4i", 0.334, 0, 0.1652]], "relaxed_in": "r²SCAN+rVV10", "before_relaxation": {"source": "a calculated one from the Alexandria database", "space_group": "C2/m", "cell": {"a": 18.72, "b": 4.228, "c": 8.534, "beta": 104.19}, "sites": [["Sn", "4i", 0.1737, 0, 0.0922], ["Sn", "4i", 0.1742, 0, 0.5696], ["Sn", "4i", 0.4953, 0, 0.7337], ["As", "4i", 0.3335, 0, 0.6665], ["Te", "2a", 0, 0, 0], ["Se", "2c", 0, 0, 0.5], ["Se", "4i", 0.3341, 0, 0.1647]]}}, "notes_on_the_results": {"notes": ["Through its 2 As, 1 Te and 3 Se, Sn1 shares edges with 12 Sn, and corners with 6 Sn (Sn–As/Se/Te–Sn 175 to 180°). Through its 3 As and 3 Se, Sn2 shares edges with 12 Sn, and corners with 6 Sn (Sn–As/Se–Sn 175 to 180°). Through its 1 As, 2 Te and 3 Se, Sn3 shares edges with 12 Sn, and corners with 6 Sn (Sn–As/Se/Te–Sn 176 to 180°).", "The formation energy is relative to grey Sn, grey As, trigonal Te and trigonal Se.", "No lower state came from starting with parallel or opposed spins."], "on_the_method": {"known_error": "On compounds with a large volume per atom in our tests, it missed measured formation enthalpies by 0.06 eV per atom and volumes by 1.7% on average. Its competing phases and elements may have used any of our builds. Put on one zero, their energies agreed within 0.13 meV per atom in nine of ten, but about one magnetic run in fifty ended in another state."}}, "run_times": {"relaxation_and_ground_state": ["The learned potential PET-MAD, first guess at the structure, which DFT may not use (12 atoms): 15 s on 4 vCPUs (AMD EPYC).", "r²SCAN+rVV10 single point (12 atoms, 36 k-points, spin-polarised): 16 s on 4 vCPUs (AMD EPYC).", "r²SCAN+rVV10 single point, 11 runs: from 5 s (12 atoms, 120 k-points, light settings) to 25 s (24 atoms, 60 k-points, spin-polarised, light settings) on 16 vCPUs, summing to 2.5 min.", "r²SCAN+rVV10 relaxation, 2 runs (12 atoms, 7 steps): 13 s (135 k-points) and 32 s (288 k-points) on 16 vCPUs (AMD EPYC).", "r²SCAN+rVV10 single point with band energies (12 atoms, 160 k-points, bands at 225 k-points): 36 s on 16 vCPUs (Intel Xeon).", "r²SCAN+rVV10 single point with density of states (12 atoms, 80 k-points, 640-point k-mesh for the density of states): 17 s on 16 vCPUs (AMD EPYC).", "r²SCAN+rVV10+SOC single point with density of states (12 atoms, 80 k-points, 640-point k-mesh for the density of states): 52 s on 16 vCPUs (AMD EPYC).", "Together these used 82 vCPU-minutes."]}}